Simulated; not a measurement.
{"formula": "Ni3P", "space_group": "Pnma", "property": "plasma frequency and Fermi velocity", "method": {"name": "r²SCAN", "program": "The DFT code and BoltzTraP2 26.3.1", "known_error": "In our tests on 28 metals, its plasma frequencies missed the measured ones by 13% in the median and were mostly too high, most of all in the magnets Fe and FeSn, at 1.7 and 2.6 times the measured."}, "notes": ["BoltzTraP2 interpolated the bands from 1320 irreducible k-points. The sums over the Fermi surface are at 300 K, without spin–orbit coupling. The plasma frequency is Drude's, unscreened. All electrons are taken to have one mean free path λ, which isn't calculated. Correlations that make electrons heavier are left out."], "caution": "The crystal's structure or ground state is in some doubt; see the notes after the results.", "structure": {"cell": {"a": 6.137, "b": 6.606, "c": 4.28}, "sites": [["Ni", "4c", 0.0284, 0.25, 0.0947], ["Ni", "8d", 0.1737, 0.0598, 0.6172], ["P", "4c", 0.3789, 0.25, 0.9282]], "relaxed_in": "r²SCAN", "starting_structure": "a calculated one from the Alexandria database"}, "values": {"plasma_frequency_eV": 3.33, "rms_fermi_velocity_1e5_m_per_s": 2.8, "resistivity_times_mean_free_path_1e-16_ohm_m2": 13.8, "lowest_plasma_frequency_eV": 2.48, "highest_plasma_frequency_eV": 4.31, "resistivity_times_mean_free_path_along_best_axis_1e-16_ohm_m2": 8.1, "resistivity_times_mean_free_path_along_worst_axis_1e-16_ohm_m2": 24.7}, "ground_state": {"method": "r²SCAN", "program": "dft", "energy_above_hull_meV_per_atom": 20, "magnetic_order": "none"}, "notes_on_the_results": {"notes": ["The plasma frequency is 4.31 eV along c, 2.91 along a and 2.48 along b, with a root mean square of 3.33.", "The resistivity times λ is 8.10 × 10⁻¹⁶ Ω m² along c, 18.7 along a and 24.7 along b, with a harmonic mean of 13.8.", "The remaining notes are on the crystal's structure and ground state.", "The crystal lies 20 meV per atom above another structure of this formula, a measured one (COD 9011823) in space group I-4."]}, "run_times": {"this_property": ["r²SCAN single point with band energies, 8 runs (16 atoms, 240 k-points): from 10 s (bands at 81 k-points) to 33 s (bands at 660 k-points) on 16 vCPUs (AMD EPYC), summing to 3.0 min.", "BoltzTraP2, band interpolation and Boltzmann transport, 4 runs (16 atoms, 10 bands): from 4 s (81 irreducible k-points) to 12 s (1,320 irreducible k-points) on 4 vCPUs (AMD EPYC), summing to 25 s.", "Together these used 50 vCPU-minutes."]}}